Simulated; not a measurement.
{"series": "Core levels after a step on hydroxylated wurtzite ZnO(0001), with 5.6 bridging OH per nm²: MCl₄ binds at O–H and loses Cl as HCl", "what_changes": "the central atom M", "about": "These values are gathered from the members' own records, and the series may have further members that aren't given here. A pair of members is compared in the methods that have both. The methods disagree on it if two put it in opposite orders, each by more than any stated margin, and it's otherwise too close to tell if one is within that margin. Signs are counted likewise. A percentage is null where the mean size is within the margin. Agreement between methods doesn't show that they're right.", "quantities": [{"quantity": "Cl 2p3/2 binding energy from the clean face's vacuum level, in eV", "methods_and_checks": ["Plane-wave PAW DFT in VASP 6.6.1, as the difference of total energies with and without a core hole, corrected on a surface for the hole's periodic images. Each functional takes the same structure, which r²SCAN+rVV10 in our DFT code relaxed, mostly from a learned potential's proposal. Each element's binding energies are tied to one measured line, so the functionals' agreement on their size shows little, and it's their changes between members that test them. The runs have a frozen core, and on our test molecules r²SCAN's 2p shifts of Al, Si, P and S were on average 6 to 7% larger than all-electron PySCF's, by up to 0.6 eV, and some metals' were off by as large a share or more. A small shift whose initial- and final-state parts nearly cancel can be off by a larger one. A member with unlike atoms of an element gives the sort that its note names. Unless the quantity names an element, that atom can be of another element from one member to the next, as the one that binds comes first. Outside metals each face has its own zero, its vacuum level, so a change of binding energy between faces includes that of their potentials, and spectra wouldn't show it as it stands. Members can differ in their site and coverage, and their own records have the known errors."], "members": [{"member": "Hf", "note": "2p3/2 of Cl in Cl3Hf, bonded to Hf, and to Zn of the surface; its own record has a doubt; its sort is unchecked against measurements", "r²SCAN": 201.97, "HSE06": 201.95, "PBEsol": 201.99}, {"member": "Zr", "note": "2p3/2 of Cl in Cl3Zr, bonded to Zr, and to Zn of the surface; its own record has a doubt; its sort is unchecked against measurements", "r²SCAN": 201.87, "HSE06": 201.86, "PBEsol": 201.89}], "agreement": {"margin": 0.1, "all methods": {"on_each_member's_sign": {"agree": 2, "disagree": 0}, "on_each_pair's_order": {"agree": 0, "disagree": 0, "too_close_to_tell": 1}}, "HSE06 against r²SCAN": {"on_each_member's_sign": {"agree": 2, "disagree": 0}, "on_each_pair's_order": {"agree": 0, "disagree": 0, "too_close_to_tell": 1}, "mean_difference": -0.015, "mean_absolute_difference_as_percent_of_the_mean_size": 0.0, "mean_absolute_difference_in_changes_between_members_as_percent_of_their_mean_size": null}, "PBEsol against r²SCAN": {"on_each_member's_sign": {"agree": 2, "disagree": 0}, "on_each_pair's_order": {"agree": 0, "disagree": 0, "too_close_to_tell": 1}, "mean_difference": 0.02, "mean_absolute_difference_as_percent_of_the_mean_size": 0.0, "mean_absolute_difference_in_changes_between_members_as_percent_of_their_mean_size": null}}}, {"quantity": "shift from the substrate's own line, of a surface atom that the species has changed, in eV", "methods_and_checks": ["Plane-wave PAW DFT in VASP 6.6.1, as the difference of total energies with and without a core hole, corrected on a surface for the hole's periodic images. Each functional takes the same structure, which r²SCAN+rVV10 in our DFT code relaxed, mostly from a learned potential's proposal. Each element's binding energies are tied to one measured line, so the functionals' agreement on their size shows little, and it's their changes between members that test them. The runs have a frozen core, and on our test molecules r²SCAN's 2p shifts of Al, Si, P and S were on average 6 to 7% larger than all-electron PySCF's, by up to 0.6 eV, and some metals' were off by as large a share or more. A small shift whose initial- and final-state parts nearly cancel can be off by a larger one. A member with unlike atoms of an element gives the sort that its note names. Unless the quantity names an element, that atom can be of another element from one member to the next, as the one that binds comes first. Outside metals each face has its own zero, its vacuum level, so a change of binding energy between faces includes that of their potentials, and spectra wouldn't show it as it stands. Members can differ in their site and coverage, and their own records have the known errors."], "members": [{"member": "Hf", "note": "1s of surface O bonded to Zn, and to Hf of the species; its own record has a doubt; its sort is unchecked against measurements. Its polar slab has a field that, by a PBEsol test of one ending, lowers the top's lines against the substrate's own by roughly 0.2 eV, which can be most of a shift.", "r²SCAN": -0.78, "HSE06": -0.71, "PBEsol": -0.86}, {"member": "Zr", "note": "1s of surface O bonded to Zn, and to Zr of the species; its own record has a doubt; its sort is unchecked against measurements. Its polar slab has a field that, by a PBEsol test of one ending, lowers the top's lines against the substrate's own by roughly 0.2 eV, which can be most of a shift.", "r²SCAN": -0.43, "HSE06": -0.34, "PBEsol": -0.52}], "agreement": {"margin": 0.1, "all methods": {"on_each_member's_sign": {"agree": 2, "disagree": 0}, "on_each_pair's_order": {"agree": 1, "disagree": 0}}, "HSE06 against r²SCAN": {"on_each_member's_sign": {"agree": 2, "disagree": 0}, "on_each_pair's_order": {"agree": 1, "disagree": 0}, "mean_difference": 0.08, "mean_absolute_difference_as_percent_of_the_mean_size": 13.2, "mean_absolute_difference_in_changes_between_members_as_percent_of_their_mean_size": 5.7}, "PBEsol against r²SCAN": {"on_each_member's_sign": {"agree": 2, "disagree": 0}, "on_each_pair's_order": {"agree": 1, "disagree": 0}, "mean_difference": -0.085, "mean_absolute_difference_as_percent_of_the_mean_size": 14.0, "mean_absolute_difference_in_changes_between_members_as_percent_of_their_mean_size": 2.9}}}]}